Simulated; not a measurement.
{"formula": "Sr3TeO6", "space_group": "P2_1/c", "property": "spin–orbit splittings at the band edges", "method": {"name": "r²SCAN with spin–orbit coupling", "program": "dft", "known_error": "In our tests on 11 semiconductors with no atom heavier than tellurium, r²SCAN's split-off energies were typically 5% under the measured ones (in Carrier and Wei, arXiv:cond-mat/0403409), while its gaps are usually too narrow, and its spin splittings have had only one test against measurement (Sakano et al., arXiv:1205.3005)."}, "notes": ["The bands, and so the gap, were made self-consistent with spin–orbit coupling, with no atom moved.", "The crystal has an inversion, which with time reversal keeps every level twofold, so no band's spins are split.", "Coordinates of k are in the reciprocal axes of the conventional cell.", "The remaining notes are on the crystal's structure and ground state.", "The gap in r²SCAN is typically 20 to 30% too narrow, by our tests."], "caution": "The crystal's structure or ground state is in some doubt; see the notes after the results.", "values": {"r²SCAN_gap_without_the_coupling_eV": 4.08, "r²SCAN_gap_with_the_coupling_eV": 4.08, "valence_top_at": "zone-boundary point k = (0, 0.5, 0.5)", "conduction_bottom_at": "Γ", "valence_spin_splitting_meV": 0, "valence_spin_splitting_coefficient_α_eV_Å": 0, "conduction_spin_splitting_meV": 0, "conduction_spin_splitting_coefficient_α_eV_Å": 0}, "structure": {"cell": {"a": 5.866, "b": 6.054, "c": 10.222, "beta": 124.85}, "sites": [["Sr", "2a", 0, 0, 0], ["Sr", "4e", 0.2605, 0.047, 0.7476], ["Te", "2d", 0.5, 0, 0.5], ["O", "4e", 0.185, 0.0423, 0.2816], ["O", "4e", 0.2768, 0.6779, 0.0433], ["O", "4e", 0.3895, 0.2374, 0.0602]], "relaxed_in": "r²SCAN", "starting_structure": "a calculated one from the Materials Project"}, "ground_state": {"method": "r²SCAN", "program": "dft", "energy_above_hull_meV_per_atom": 6, "magnetic_order": "none"}, "notes_on_the_results": {"notes": ["Without the coupling, neither edge is a threefold level that lies clear of the other bands, so no split-off energy is given.", "The remaining notes are on the crystal's structure and ground state.", "The crystal lies 6 meV per atom above another structure of this formula, a measured one (COD 8104520) in space group P-1."]}, "run_times": {"this_property": ["r²SCAN+SOC single point with band energies (20 atoms, 36 k-points, with a search for the band edges over many further k-points): 17 s on 16 vCPUs (AMD EPYC)."]}}